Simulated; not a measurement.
{"formula": "ZrTi3N4", "space_group": "Pm-3m", "property": "dilute substitutional solute", "of": {"solute": "Mg"}, "method": {"name": "r²SCAN supercell, relaxed in a fixed cell and corrected for its strain", "program": "dft", "known_error": "In pure non-magnetic metals, plain r²SCAN missed 22 measured heats of solution by 0.13 eV on average and up to 0.5, 32 changes of volume by 0.6 Å³ and up to 3.8, with transition metals' the worst, and 18 bindings with a vacancy by 0.07 eV and up to 0.2, and all three heats at saturation were 0.3 to 0.7 eV too high; no compound was checked."}, "notes": ["One atom of Mg took the place of one of Zr or Ti or N in a supercell of 72 atoms that repeats every 9.7 Å, and the atoms were relaxed in the fixed cell. Each of four unlike sites was calculated.", "No site between the atoms was calculated. Each relaxation kept its starting symmetry, so a lower form with less would have been missed. Zero-point motion and the entropy of vibrations are left out.", "Only the kinds of vacancy beside the solute were calculated, and the host's commonest may be another.", "An element's sites are numbered in the order in which the structure lists them."], "structure": {"cell": {"a": 4.343}, "sites": [["Zr", "1a", 0, 0, 0], ["Ti", "3c", 0, 0.5, 0.5], ["N", "1b", 0.5, 0.5, 0.5], ["N", "3d", 0.5, 0, 0]], "relaxed_in": "r²SCAN", "starting_structure": "an ordered model of a disordered alloy, made by putting other elements into a structure from the Materials Project or the Crystallography Open Database and relaxing it with the learned potential PET-OMat"}, "values": {"replaces": "Zr", "heat_of_solution_from_its_element_eV": -1.87, "chemical_potential_of_the_replaced_atom_for_that_heat_from_its_element_eV": -2.88, "heat_of_solution_at_saturation_eV": -0.11, "change_of_volume_Å3_per_solute_atom": -5.7, "strongest_binding_with_a_neighbouring_vacancy_that_is_not_rare_at_that_chemical_potential_eV": 0.03, "that_vacancy_is_of": "Zr"}, "ground_state": {"method": "r²SCAN", "program": "dft", "energy_above_hull_meV_per_atom": 74, "magnetic_order": "none"}, "notes_on_the_results": {"notes": ["Its heat of solution on Zr is −1.87 eV, counted from hcp Mg (space group P6_3/mmc), so dissolving it gives off heat. That is for the growth of the host that favours the solute most, with a chemical potential, counted from the element at 0 K, of −2.88 eV for Zr, in equilibrium with N₂ gas at 1000 K and 1 bar and solid TiN from the Materials Project. It would be −1.81 eV on Ti, 5.67 eV on N1 and 8.00 eV on N2, in the growth that favours each. So those differences aren't site preferences. In a growth in which the host is poorest in Zr, the Mg prefers the site of Zr to that of Ti by 0.06 eV. In a growth in which the host is poorest in Ti, the Mg prefers the site of Zr to that of Ti by 0.06 eV. In a growth in which the host is poorest in N, the Mg prefers the site of Zr to that of Ti by 0.06 eV. At saturation the heat on Zr is −0.11 eV, with chemical potentials, counted from the elements at 0 K, of −1.76 eV for Mg and −2.88 eV for Zr, in equilibrium with solid TiN from the Materials Project and solid MgZr₃N₄ from our own calculations. That heat depends on how stable solid MgZr₃N₄ really is, for which only a predicted structure was used. With little or no cost even then, it may dissolve far beyond the dilute limit, or form a compound that isn't listed. The host lies 74 meV per atom above its competing phases, which set the chemical potentials. Its own atoms' are on average that much higher, and one element's may be several times that, which would shift the heats.", "Relaxing moves the nearest atoms: 6 N by 0.04 Å inwards on average. By the cell's stress and the host's bulk modulus, each atom of Mg would shrink the crystal by 5.7 Å³, or 55% of a mean atom's volume. For the fixed cell's strain, 0.02 eV has been taken off its energy there. No moment was put on the solute.", "Its binding energy with a vacancy of Zr at 4.34 Å is 0.03 eV, which is too little to tell from none. There the Mg, which is on Zr, moves 0.03 Å away from the empty site. With other neighbours it is −0.16 eV for N2 at 2.17 Å. Each is counted from the solute and the vacancy in cells of their own, with every cell corrected for its strain. A lone vacancy takes 0.37 eV on Zr and 2.11 eV on N2, in the growth for which the heat of solution is given. A kind that takes over 0.3 eV more than the cheapest is rare, and its binding doesn't count."]}, "run_times": {"this_property": ["Choice of a supercell: 3 s on 16 vCPUs (AMD EPYC).", "r²SCAN single point (8 atoms, 1,944 k-points): 72 s on 4 vCPUs (AMD EPYC).", "r²SCAN single point, 18 runs: from 22 s (72 atoms, 3×3×3 k-mesh, spin-polarised) to 6.2 min (71 atoms, 6×6×6 k-mesh) on 16 vCPUs, summing to 36 min.", "r²SCAN relaxation in a fixed cell, 16 runs (3×3×3 k-mesh): from 24 s to 97 s (both of those: 71 atoms, 6 steps) on 16 vCPUs (AMD EPYC), summing to 13 min.", "Together these used 13 vCPU-hours.", "Its runs, timed or not, include those on the perfect crystal, but not any shared ones behind its elements' energies and its competing phases."]}}